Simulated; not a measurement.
{"series": "Interstitial Fe at the 90° Shockley partial (single period) in diamond-cubic elements", "what_changes": "the host", "about": "These values are gathered from the members' own records, and the series may have further members that aren't given here. A pair of members is compared in the methods that have both. The methods disagree on it if two put it in opposite orders, each by more than any stated margin, and it's otherwise too close to tell if one is within that margin. Signs are counted likewise. A percentage is null where the mean size is within the margin. Agreement between methods doesn't show that they're right.", "quantities": [{"quantity": "the binding energy at the best place found, with the Fermi level at mid-gap unless a note says otherwise, in eV (positive for attraction)", "methods_and_checks": ["Plane-wave PAW DFT, on periodic arrays of dislocations 1 to 4 nm apart. r²SCAN relaxed the structures, and the other methods are single points. This kind of calculation missed its small check against measurements. In Si, r²SCAN binds neutral O 44% and neutral B 90% more strongly than measured, and neutral Au 53% more weakly, though measurements average over sites. A weaker check of sites, mostly against images of nitride alloys, passed with 9 of 10: in eight cases in GaN, AlN and diamond (four from one experiment) r²SCAN puts the solute on the observed side of the core, as its size alone would, and in GaN it picks the dislocation that gathers more Al, but not the one that gathers more Mg. Binding energies in other hosts, and the charge levels, are unchecked."], "members": [{"member": "Si", "note": "Its charge is +1 at the core and +1 in the perfect crystal. Its record lists doubts.", "r²SCAN": 0.26, "HSE06": 0.26, "dielectric-dependent r²SCAN hybrid": 0.27}, {"member": "Ge", "note": "Its charge is −1 at the core and +1 in the perfect crystal. Its record lists doubts.", "r²SCAN": 0.92, "HSE06": 0.55, "dielectric-dependent r²SCAN hybrid": 0.84}], "agreement": {"margin": 0.03, "all methods": {"on_each_member's_sign": {"agree": 2, "disagree": 0}, "on_each_pair's_order": {"agree": 1, "disagree": 0}}, "HSE06 against r²SCAN": {"on_each_member's_sign": {"agree": 2, "disagree": 0}, "on_each_pair's_order": {"agree": 1, "disagree": 0}, "mean_difference": -0.185, "mean_absolute_difference_as_percent_of_the_mean_size": 31.4, "mean_absolute_difference_in_changes_between_members_as_percent_of_their_mean_size": 56.1}, "dielectric-dependent r²SCAN hybrid against r²SCAN": {"on_each_member's_sign": {"agree": 2, "disagree": 0}, "on_each_pair's_order": {"agree": 1, "disagree": 0}, "mean_difference": -0.035, "mean_absolute_difference_as_percent_of_the_mean_size": 7.6, "mean_absolute_difference_in_changes_between_members_as_percent_of_their_mean_size": 13.6}}}]}